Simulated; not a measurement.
{"formula": "CsRb2CrCl6", "space_group": "P2_1/c", "property": "relaxed structure and formation energy", "method": {"name": "r²SCAN+U+rVV10 (U = 1 eV on Cr)", "program": "dft", "known_error": "On oxides and halides with a U in our tests, it missed measured formation enthalpies by 0.03 eV per atom and volumes by 2% on average. Its competing phases and elements may have used any of our builds. Put on one zero, their energies agreed within 0.13 meV per atom in nine of ten, but about one magnetic run in fifty ended in another state."}, "notes": ["A learned potential took the relaxation's first steps, and DFT finished it. No distortion of lower symmetry was looked for, except any that an order of spins or orbitals brings, so the crystal may be unstable against one.", "The hull is built from a list of measured and predicted phases of these elements, in the same method. Most of those were relaxed by a learned potential and then loosely by DFT, which in a few left the potential's cell as it was.", "The energies of the metals with a U, and of O₂, F₂ and Cl₂, each have a shift that is fitted to measured formation enthalpies.", "A label such as Cl1 counts that element's sites, in the structure's order.", "The formation energy is relative to bcc Cs, bcc Rb, Cr's fitted energy and Cl₂'s fitted energy.", "Our list of phases has no other structure of this formula, so none was compared.", "In our tests on five chlorides and bromides, the gap in r²SCAN with a U was up to 1.5 eV too narrow.", "r²SCAN+U+rVV10 can choose the wrong magnetic order, or give one to a crystal that really has none."], "caution": "Some of these results are doubtful; see the notes after them.", "values": {"formation_energy_eV_per_atom": -1.934, "energy_above_hull_meV_per_atom": 45, "band_gap_eV": 3.07, "gap_is_direct": false, "least_direct_gap_eV": 3.12, "density_g_per_cm3": 3.02, "volume_Å3_per_atom": 31.26, "magnetic_order": "ferromagnetic", "kind_of_order_is_decided_in_this_method": false, "net_moment_μB_per_formula_unit": 3.0, "dimensions_of_bonding": 3, "is_polar": false, "nearest_neighbours_Å": {"Cr–Cl": 2.36, "Rb–Cl": 3.2, "Cs–Cl": 3.31}, "neighbours": {"Cs": "6 Cl (4 at 3.31 and 2 at 3.44 Å) [CsCl₆ octahedron, angles 81 to 99°]", "Rb": "8 Cl at 3.20 to 4.03 Å [1 more Cl at 4.55 Å]", "Cr": "6 Cl (2 at 2.36, 2 at 2.37 and 2 at 2.39 Å) [CrCl₆ octahedron]", "Cl1": "1 Cr at 2.36 Å, 2 Rb at 3.20 and 3.21 Å and 1 Cs at 3.31 Å", "Cl2": "1 Cr at 2.37 Å, 3 Rb (1 at 3.25, 1 at 3.51 and 1 at 3.61 Å) and 1 Cs at 3.31 Å", "Cl3": "1 Cr at 2.39 Å, 3 Rb (1 at 3.30, 1 at 3.38 and 1 at 4.03 Å) and 1 Cs at 3.44 Å"}, "lowest_mixture_of_other_formulas": [{"formula": "Cs3Cr2Cl9", "space_group": "P6_3/mmc", "share_of_atoms": 0.467, "formation_energy_eV_per_atom": -1.889, "structure_is_from": "the Materials Project"}, {"formula": "RbCl", "space_group": "Pm-3m", "share_of_atoms": 0.3, "formation_energy_eV_per_atom": -2.226, "structure_is_from": "the Materials Project"}, {"formula": "Rb3Cr2Cl9", "space_group": "P6_3/mmc", "share_of_atoms": 0.233, "formation_energy_eV_per_atom": -1.846, "structure_is_by_analogy": true}], "energy_above_that_mixture_meV_per_atom": 45}, "structure": {"cell": {"a": 7.378, "b": 8.065, "c": 13.129, "beta": 126.83}, "sites": [["Cs", "2a", 0, 0, 0], ["Rb", "4e", 0.2778, 0.0741, 0.7461], ["Cr", "2d", 0.5, 0, 0.5], ["Cl", "4e", 0.1703, 0.0608, 0.2949], ["Cl", "4e", 0.2794, 0.6541, 0.0429], ["Cl", "4e", 0.4412, 0.246, 0.5779]], "relaxed_in": "r²SCAN+U+rVV10 (U = 1 eV on Cr)", "before_relaxation": {"source": "a calculated one from the Alexandria database", "space_group": "P2_1/c", "cell": {"a": 7.69, "b": 7.973, "c": 13.242, "beta": 124.12}, "sites": [["Cs", "2a", 0, 0, 0], ["Rb", "4e", 0.277, 0.0676, 0.7539], ["Cr", "2d", 0.5, 0, 0.5], ["Cl", "4e", 0.1897, 0.0385, 0.3012], ["Cl", "4e", 0.3067, 0.6632, 0.0549], ["Cl", "4e", 0.4177, 0.2486, 0.5662]]}}, "notes_on_the_results": {"notes": ["The RbCl in the mixture lies 5 meV per atom below its usual form, which is in space group Fm-3m (COD 9009736).", "The magnetic order is undecided, since the lowest states are too close to rank with confidence. The spins lie 7.4 Å or more apart and hardly couple, so they would be paramagnetic at all but the lowest temperatures.", "Occupations of the d shells' natural orbitals, out of 1 for each spin, with U = 1 eV on Cr: Cr, majority 0.98 × 3, 0.37, 0.36 and minority 0.25 × 2, 0.08 × 3.", "The band gap is indirect, from the zone-boundary point k = (0.5, 0, −1) to Γ. Both edges of the gap belong to the majority spin. The least direct gap within one spin lies at Γ. Here k is in the reciprocal axes of the conventional cell."]}, "run_times": {"relaxation_and_ground_state": ["The learned potential PET-OMat, first guess at the structure, which DFT may not use (20 atoms): 8 s on 4 vCPUs (Intel Xeon).", "r²SCAN+U+rVV10 single point, 18 runs (spin-polarised): from 9 s (20 atoms, 18 k-points) to 48 s (20 atoms, 72 k-points) on 16 vCPUs, summing to 6.2 min.", "r²SCAN+U+rVV10 single point, 2 runs (20 atoms, 12 k-points, light settings): 27 s and 42 s (spin-polarised) on 4 vCPUs (Intel Xeon).", "r²SCAN+U+rVV10 relaxation, 4 runs (20 atoms, 18 k-points, spin-polarised): from 13 s (2 steps) to 64 s (7 steps) on 16 vCPUs, summing to 2.0 min.", "r²SCAN+U+rVV10 single point with band energies, 3 runs (20 atoms, 72 k-points, spin-polarised): from 26 s (bands at 54 k-points) to 73 s (bands at 52 k-points) on 16 vCPUs, summing to 2.4 min.", "Together these used 2.9 vCPU-hours."]}}